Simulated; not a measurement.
{"title": "Selective deposition: binding and first reactions of hexyne [3-hexyne] on methylated amorphous SiO₂ (a model of SiOCH), with 2.8 Si–CH₃ and 1.4 OH per nm²", "notation": "A star marks what is bound to the surface. ·H marks a molecule or ligand that has taken up a hydrogen.", "series": [{"series": "Selective deposition: hexyne [3-hexyne] on each surface", "what_changes": "the surface"}, {"series": "Selective deposition: each inhibitor on methylated amorphous SiO₂ (a model of SiOCH), with 2.8 Si–CH₃ and 1.4 OH per nm²", "what_changes": "the inhibitor"}], "method": {"slab": "The slab was cut from a glass that the learned potential PET-MAD-S 1.6 quenched from the melt, and that r²SCAN+rVV10 relaxed to zero stress. Its lower part is held, and the cut bonds there are capped with H or OH. That potential chose which silanols to condense, and CH₃ then took the place of four of the six OH that were left. One OH lies in the open, and the other is sheltered, on a Si that also bears a CH₃. r²SCAN+rVV10 relaxed that, and found none of a learned potential's annealed forms lower. For this record DFT relaxed all but the 34 held atoms of the slab's 109 (Si₂₉C₄H₂₀O₅₆), in a periodic cell of 12.05 by 12.04 Å at 91° (1.45 nm²) that is 32.5 Å high.", "dft": "Plane-wave PAW DFT, with a cutoff of 540 eV (around which the plane waves fade out), the Γ point alone, Gaussian smearing of 0.01 eV and a dipole correction. Each gas is one molecule in a box, at the same cutoff. Structures were converged on r²SCAN+rVV10's own forces, to 0.03 eV/Å unless a doubt says otherwise, by our optimiser, in which a learned potential only chooses the next point. Each energy is then a single point with a search for lower electronic states, magnetic ones included. The values in HSE06-D3(BJ), optB88-vdW, rev-vdW-DF2 and ωB97M-V are such single points on r²SCAN+rVV10's structures, and not those methods' own minima or saddles. The values on a finer k-mesh are single points on the same structures.", "search_for_poses": "Poses of the whole molecule were proposed by the learned potential PET-MAD-S 1.6.0 and another learned potential, from 240 starts and by brief heating. DFT relaxed 6 of the lowest. The bound state is the lowest that stayed whole, of those and of the reactions' own starts, and a lower one may exist.", "search_for_reactions": "The sorts of reaction were chosen by rule, from the molecule's groups and the face's sites. Each was searched with the potential PET-MAD (PET-MAD-S 1.6, learned from r²SCAN without spin), with D3(BJ) added, from many docked starts at a few sites of each kind and from the lowest poses, by climbing from half-made bonds and by driving them. A second search with a learned potential proposed further paths. DFT followed the likeliest paths of the likeliest sorts, going by their tops and by how firmly their products are held. A product is its own path's, and a lower one may lie at another site. A saddle has a negative curvature in DFT, and was followed down on both sides. No barrier was searched for between the gas, the bound state and a path's own start. A lower path, or another reaction altogether, may exist.", "warnings": "The optimiser's points go through the program's interface for dynamics, which can warn of a trajectory's energy whenever the search jumps to an unrelated structure. A real change of electronic state at a given structure shows against its single point, and is then listed as a doubt.", "states": "All of these are r²SCAN+rVV10's, unless a key names another method. An atom's number is its place in the cell, and a bonded neighbour is any atom within about 1.3 times the sum of the covalent radii, which at a saddle can be a mere contact. Energies count from the surface before the step, with any arriving gas far away. An imaginary wavenumber is from DFT's curvature along a direction that the optimiser's model gave, so its size is a lower limit. A slab's gap and edges are those of the whole thin slab at its k-points, surface states and underside included, so they aren't the material's own. Where a molecule has no bound empty level, its LUMO is a state of its box. The dipole is the whole cell's, and is positive where its positive end is on top. Lists of vibrations hold the other atoms still, and so can give a smaller imaginary one. Positions are those of the molecule and the atoms that hold it, with the vacuum along +z."}, "known_errors": ["This method's transition states missed our check against measurements: r²SCAN+rVV10 put 18 of 19, mostly of small molecules on silicon and metals, lower against the gas than experiments do, and was off by 0.38 eV on average (76% of their mean size, or 3.7 decades in a rate at 250 °C), and rev-vdW-DF2 by 0.30 eV (59%). A second check judged r²SCAN+rVV10's mean errors by pass marks that we fixed beforehand. Its measurements are mostly of small molecules, and its desorptions mostly of weakly bound ones, near 200 K. The 55 free-energy barriers to desorption from metals were 22% off, mostly too high, which passes, but is no better than guessing one value for all (rev-vdW-DF2 was 30% off, mostly too low, and misses). Without Au and Ag r²SCAN+rVV10's error is 32%, which would miss. The 31 on bare oxides and graphite were 18% off, which passes (rev-vdW-DF2 was 29% off, and misses). The 20 prefactors of desorption were 1.5 decades off, mostly too high, which only just passes, but is no better than guessing one value for all. The 16 free-energy barriers to a first reaction on metals were 26% off, mostly too low, which misses (rev-vdW-DF2 was 26% off, mostly too low, and misses). The 14 free-energy barriers to a layer's decomposition on metals were 51% off, mostly too high, which misses, and is no better than guessing one value for all (rev-vdW-DF2 was 50% off, and misses). The worst was four times too high, in a perfect layer that left its fragments no free site, and 3 more layers gave no value. The 10 chances that a precursor reacts at a collision were 4.2 decades off, too high in 8, which misses, and is no better than guessing one value for all (rev-vdW-DF2 was 4.0 decades off, too high in 8, and misses). About half of those references are our estimates from the dose that saturates a face, whereas the calculation is for its best site. The 12 chances that H₂ or CH₄ reacts at a collision with a metal were 1.6 decades off, too high in 12, which passes (rev-vdW-DF2 was 1.0 decades off, too high in 10, and passes). The 43 full layers' densities were 27% off, which misses. On metals the outcome was right for 42 of 43 molecules that react on heating, and 18 of 27 that leave whole, which misses. Another 5 of its slowest cases hadn't ended. No rate was checked for a precursor of Mo, Ru or Hf, on a native oxide, or for any precursor on a layer.", "In r²SCAN+rVV10, 39 bound states moved by 0.02 eV on average (1% of the binding), and by 0.2 eV at most. The tops of 34 fastest reactions moved by 0.11 eV (11% of the barrier): four were lower by 0.1 to 0.5 eV, and three were higher, the worst by 0.8 and 1.2 eV. Once a slower reaction's top fell by 0.5 eV, which made it the fastest. Both searches share their potentials and their rules for sites, so they can miss the same path.", "Outside the rates, energies are electronic ones, extrapolated to no smearing, with no zero-point, thermal or entropy terms and no spin–orbit coupling. They hold for this slab and coverage, and the slab's size wasn't varied for this case.", "The face is one ideal slab, without steps, defects or impurities other than any that its description names, and it carries one such molecule in each cell.", "These are calculated steps on ideal slabs, and no forecast of whether or where a film grows, even where the methods agree. A rule that we built on such steps called 22 of 50 published cases of selective deposition rightly (44%), where always saying “no selectivity” gets 25.", "The SiOCH slab may not be in its lowest form. "], "doubts": ["This is one patch of 1.5 nm² of one glass, whose sites differ from each other and from other patches'. It has strained small rings, and hollows about 5 Å deep. Its methyls are all on top, where a real low-k film also has them inside, and often pores."], "binding": {"value": {"quantity": "adsorption energy, which is negative where it binds. With its sign turned it's the barrier to desorption, if none lies in the way of adsorption", "eV": {"r²SCAN+rVV10": -0.76, "HSE06-D3(BJ)": -0.85, "optB88-vdW": -0.94, "rev-vdW-DF2": -0.73, "ωB97M-V": -0.79, "r²SCAN+rVV10 on a finer k-mesh": -0.76}, "agreement": "The slab's 5 methods with dispersion agree on the sign, and span 0.21 eV, or 28% of r²SCAN+rVV10's value."}, "relaxed_poses_above_the_lowest_in_r²SCAN+rVV10_eV": "0.00, 0.00, 0.00, 0.06, 0.23 (it reacted), 0.29 (it reacted). These are the relaxations' own energies, before any search for a lower magnetic state.", "shortest_distances_Å": {"its C to the face's H": 2.09}, "states": {"the surface alone": {"bonded_neighbours_Å": {"H107": "O106 0.96"}, "bader_charges_e": {"H107": 0.61}, "gap_eV": {"r²SCAN+rVV10": 6.29, "HSE06-D3(BJ)": 7.33}, "band_edges_from_the_vacuum_eV": {"r²SCAN+rVV10": {"highest_filled": -7.73, "lowest_empty": -1.43}, "HSE06-D3(BJ)": {"highest_filled": -8.57, "lowest_empty": -1.24}}, "dipole_e_Å": -0.13}, "the free molecule": {"bonded_neighbours_Å": {"C110": "H118 1.09, H116 1.09, H117 1.09, C111 1.53", "C112": "C113 1.21, C111 1.45", "C113": "C112 1.21, C114 1.45"}, "bader_charges_e": {"C110": 0.06, "C112": -0.21, "C113": -0.21}, "homo_lumo_gap_eV": {"r²SCAN+rVV10": 5.93, "HSE06-D3(BJ)": 6.21}}, "the bound molecule": {"bonded_neighbours_Å": {"H107": "O106 0.97", "C110": "H116 1.09, H118 1.09, H117 1.09, C111 1.53", "C112": "C113 1.21, C111 1.46", "C113": "C112 1.21, C114 1.45"}, "bader_charges_e": {"H107": 0.62, "C110": 0.06, "C112": -0.22, "C113": -0.22, "sum over the atoms from the gas": 0.05}, "gap_eV": {"r²SCAN+rVV10": 5.06, "HSE06-D3(BJ)": 5.87}, "dipole_e_Å": -0.04}}, "vibrations": {"method": "r²SCAN+rVV10, harmonic, with imaginary wavenumbers written as negative", "moving_atoms": "C6H10", "zero_point_energy_less_the_reactants_eV": 0.03, "wavenumbers_per_cm": [3124, 3111, 3108, 3101, 3044, 3042, 3032, 3023, 3011, 3007, 2308, 1500, 1497, 1488, 1487, 1467, 1454, 1394, 1389, 1344, 1335, 1290, 1285, 1163, 1101, 1098, 1081, 1074, 990, 930, 784, 782, 694, 541, 481, 354, 329, 247, 219, 158, 138, 90, 79, 67, 63, 56, 48, 19]}, "positions_Å": "O106 -1.00 0.93 15.93; H107 -0.04 0.76 16.03; C110 2.37 -2.01 18.19; C111 1.23 -1.22 17.55; C112 1.71 -0.07 16.80; C113 2.15 0.88 16.19; C114 2.70 2.05 15.52; C115 3.28 3.07 16.51; H116 3.07 -2.36 17.43; H117 1.97 -2.87 18.73; H118 2.92 -1.39 18.90; H119 0.53 -0.87 18.32; H120 0.65 -1.87 16.89; H121 3.48 1.73 14.83; H122 1.92 2.53 14.91; H123 4.08 2.62 17.09; H124 2.51 3.43 17.20; H125 3.68 3.93 15.96"}, "reactions": [{"sort": "addition of the face's O–H across its C≡C bond", "equation": "O–H* + hexyne → O–(hexyne·H)*", "reacting_bonds": {"where_the_path's_search_began": "at an OH bonded to one Si, with that group's own hydrogen", "bonds_to_form": ["H107–C113", "C112–O106"], "bonds_to_break": ["O106–H107"]}, "outcome": "One saddle was found on the path.", "values": [{"quantity": "barrier, from the bound molecule to the highest saddle", "eV": {"r²SCAN+rVV10": 2.01, "HSE06-D3(BJ)": 2.17, "optB88-vdW": 1.9, "rev-vdW-DF2": 1.9, "ωB97M-V": 2.19, "r²SCAN+rVV10 on a finer k-mesh": 2.02}, "agreement": "The slab's 5 methods with dispersion span 0.29 eV, or 14% of r²SCAN+rVV10's value."}, {"quantity": "energy of the highest saddle, from the reactants apart", "eV": {"r²SCAN+rVV10": 1.25, "HSE06-D3(BJ)": 1.32, "optB88-vdW": 0.96, "rev-vdW-DF2": 1.18, "ωB97M-V": 1.4, "r²SCAN+rVV10 on a finer k-mesh": 1.26}, "agreement": "The slab's 5 methods with dispersion agree on the sign, and span 0.44 eV, or 35% of r²SCAN+rVV10's value."}, {"quantity": "reaction energy with all the products on the surface, from the reactants apart", "eV": {"r²SCAN+rVV10": -1.65, "HSE06-D3(BJ)": -1.73, "optB88-vdW": -1.77, "rev-vdW-DF2": -1.56, "ωB97M-V": -1.62, "r²SCAN+rVV10 on a finer k-mesh": -1.64}, "agreement": "The slab's 5 methods with dispersion agree on the sign, and span 0.21 eV, or 13% of r²SCAN+rVV10's value."}], "states": [{"state": "the path's start", "is": "a minimum", "energy_eV": -0.71, "lengths_Å": {"H107–C113": 2.36, "C112–O106": 2.98, "O106–H107": 0.97}, "bonded_neighbours_Å": {"O106": "H107 0.97, Si71 1.61", "H107": "O106 0.97", "C112": "C113 1.21, C111 1.46", "C113": "C112 1.21, C114 1.46"}, "bader_charges_e": {"O106": -1.48, "H107": 0.62, "C112": -0.21, "C113": -0.23, "sum over the atoms from the gas": 0.04}, "gap_eV": {"r²SCAN+rVV10": 5.01, "HSE06-D3(BJ)": 5.8}, "dipole_e_Å": -0.05}, {"state": "the saddle", "is": "a saddle", "energy_eV": 1.25, "lengths_Å": {"H107–C113": 1.19, "C112–O106": 2.29, "O106–H107": 1.59}, "angles_deg": {"O106–H107–C113": 136, "H107–O106–C112": 48}, "imaginary_wavenumber_per_cm": 930, "bonded_neighbours_Å": {"O106": "Si71 1.57", "H107": "C113 1.19", "C112": "C113 1.26, C111 1.43", "C113": "H107 1.19, C112 1.26, C114 1.49"}, "bader_charges_e": {"O106": -1.51, "H107": 0.37, "C112": -0.36, "C113": 0.1, "sum over the atoms from the gas": 0.39}, "gap_eV": {"r²SCAN+rVV10": 3.36, "HSE06-D3(BJ)": 4.52}, "dipole_e_Å": 0.3}, {"state": "the path's end", "is": "a minimum", "energy_eV": -1.65, "lengths_Å": {"H107–C113": 1.09, "C112–O106": 1.39, "O106–H107": 2.55}, "bonded_neighbours_Å": {"O106": "C112 1.39, Si71 1.61", "H107": "C113 1.09", "C112": "C113 1.33, C111 1.49, O106 1.39", "C113": "H107 1.09, C112 1.33, C114 1.51"}, "bader_charges_e": {"O106": -1.45, "H107": 0.02, "C112": 0.43, "C113": -0.01, "sum over the atoms from the gas": 0.61}, "gap_eV": {"r²SCAN+rVV10": 4.25, "HSE06-D3(BJ)": 5.01}, "dipole_e_Å": -0.08}], "vibrations_at_its_top": {"method": "r²SCAN+rVV10, harmonic, with imaginary wavenumbers written as negative", "moving_atoms": "C6H11O", "zero_point_energy_less_the_reactants_eV": -0.08, "wavenumbers_per_cm": [3144, 3135, 3121, 3113, 3075, 3071, 3041, 3039, 3013, 2964, 2118, 1982, 1502, 1490, 1481, 1480, 1459, 1400, 1399, 1385, 1341, 1332, 1284, 1248, 1121, 1101, 1088, 1082, 1048, 998, 933, 873, 834, 784, 777, 725, 557, 472, 435, 355, 301, 289, 241, 211, 184, 166, 135, 115, 83, 76, 67, 60, 35, -930]}, "positions_Å": {"the saddle": "Si71 10.38 0.74 14.58; O106 11.26 0.96 15.87; H107 12.78 1.43 15.98; C110 11.50 -1.16 18.15; C111 12.50 -1.31 17.00; C112 13.16 -0.10 16.60; C113 13.80 0.95 16.35; C114 15.13 1.62 16.42; C115 15.41 2.53 15.24; H116 11.98 -0.73 19.03; H117 11.10 -2.14 18.40; H118 10.70 -0.49 17.83; H119 12.02 -1.78 16.13; H120 13.33 -1.97 17.28; H121 15.14 2.20 17.35; H122 15.91 0.86 16.51; H123 15.53 1.96 14.32; H124 16.34 3.09 15.40; H125 14.60 3.25 15.09", "the path's end": "Si71 10.31 0.69 14.49; O106 11.10 0.89 15.89; H107 12.92 2.49 15.09; C110 12.23 -0.29 18.38; C111 12.78 -0.44 16.95; C112 12.47 0.74 16.11; C113 13.32 1.66 15.66; C114 14.80 1.70 15.97; C115 15.50 2.84 15.25; H116 12.69 0.56 18.88; H117 12.44 -1.19 18.97; H118 11.16 -0.14 18.36; H119 12.33 -1.33 16.49; H120 13.86 -0.60 16.97; H121 14.94 1.81 17.05; H122 15.28 0.76 15.70; H123 15.46 2.72 14.17; H124 16.56 2.89 15.54; H125 15.05 3.81 15.50"}}, {"sort": "a reaction in which the face's Si–C bond parts", "equation": "hexyne → C₆H₁₀(CH₃)*, with what it took from the face in brackets", "reacting_bonds": {"where_the_path's_search_began": "as in a pose that reacted while it was relaxed", "bonds_to_form": ["C112–Si69", "C113–C98"], "bonds_to_break": ["Si69–C98"]}, "outcome": "One saddle was found on the path.", "values": [{"quantity": "barrier, from the bound molecule to the highest saddle", "eV": {"r²SCAN+rVV10": 3.61, "HSE06-D3(BJ)": 3.75, "optB88-vdW": 3.7, "rev-vdW-DF2": 3.55, "ωB97M-V": 3.79, "r²SCAN+rVV10 on a finer k-mesh": 3.61}, "agreement": "The slab's 5 methods with dispersion span 0.24 eV, or 7% of r²SCAN+rVV10's value."}, {"quantity": "energy of the highest saddle, from the reactants apart", "eV": {"r²SCAN+rVV10": 2.85, "HSE06-D3(BJ)": 2.9, "optB88-vdW": 2.75, "rev-vdW-DF2": 2.83, "ωB97M-V": 3.0, "r²SCAN+rVV10 on a finer k-mesh": 2.85}, "agreement": "The slab's 5 methods with dispersion agree on the sign, and span 0.25 eV, or 9% of r²SCAN+rVV10's value."}, {"quantity": "reaction energy with all the products on the surface, from the reactants apart", "eV": {"r²SCAN+rVV10": -0.53, "HSE06-D3(BJ)": -0.56, "optB88-vdW": -0.53, "rev-vdW-DF2": -0.39, "ωB97M-V": -0.55, "r²SCAN+rVV10 on a finer k-mesh": -0.53}, "agreement": "The slab's 5 methods with dispersion agree on the sign, and span 0.17 eV, or 32% of r²SCAN+rVV10's value."}], "notes": ["Where two minima follow each other on the path, the saddle between them wasn't located. They can differ in conformation or in bonding."], "states": [{"state": "the saddle", "is": "a saddle", "energy_eV": 2.85, "lengths_Å": {"C112–Si69": 1.96, "C113–C98": 2.01, "Si69–C98": 2.0}, "angles_deg": {"C98–Si69–C112": 85, "Si69–C98–C113": 73}, "imaginary_wavenumber_per_cm": 565, "bonded_neighbours_Å": {"Si69": "O76 1.63, O77 1.65, O58 1.84, C112 1.96, C98 2.00, C113 2.38", "C98": "H100 1.08, H101 1.09, H99 1.10, Si69 2.00", "C112": "C113 1.28, C111 1.49, Si69 1.96", "C113": "C112 1.28, C114 1.47, Si69 2.38"}, "bader_charges_e": {"Si69": 3.24, "C98": -0.72, "C112": -0.28, "C113": -0.32, "sum over the atoms from the gas": -0.25}, "gap_eV": {"r²SCAN+rVV10": 3.52, "HSE06-D3(BJ)": 4.48}, "dipole_e_Å": 0.45}, {"state": "the path's end", "is": "a minimum", "energy_eV": -0.53, "lengths_Å": {"C112–Si69": 1.87, "C113–C98": 1.48, "Si69–C98": 3.26}, "bonded_neighbours_Å": {"Si69": "O77 1.62, O76 1.62, O58 1.68, C112 1.87", "C98": "H99 1.08, H101 1.09, H100 1.09, C113 1.48", "C112": "C113 1.34, C111 1.53, Si69 1.87", "C113": "C112 1.34, C98 1.48, C114 1.51"}, "bader_charges_e": {"Si69": 3.21, "C98": 0.05, "C112": -0.79, "C113": -0.02, "sum over the atoms from the gas": -0.71}, "gap_eV": {"r²SCAN+rVV10": 4.47, "HSE06-D3(BJ)": 5.18}, "dipole_e_Å": 0.05}]}], "rates": {"about": "Rates are by transition-state theory, from each named method's energies on r²SCAN+rVV10's structures, with a value for each temperature. The spread is the range of the methods' logarithms. rev-vdW-DF2 and optB88-vdW are close kin, so their agreement shows little. Gases are ideal, with their translation, rigid rotation, symmetry number and spin. Calculated vibrations are r²SCAN+rVV10's harmonic ones, of the whole molecule and of the surface's light atoms that it engages. A small imaginary one counts as real, and any under 50 cm⁻¹ is raised to that. Estimated vibrations come from a rule of ours, which turns a gas's rigid motions into soft vibrations and is fitted to calculated ones, so their prefactors are only typical ones. On 919 calculated states, most of them outside that fit, it misses the free energy's thermal part by 12% on average (about 13-fold in a rate at 280 °C), and by far more with bulky ligands, so it's shifted to match a like calculated state where there is one. Every site is taken to cover 0.2 nm², to match the calculated one, to ignore its neighbours and to trap each molecule that strikes it while it's empty. Desorption follows from that by detailed balance. “At once” marks a constant over kT/h, about 10¹³ s⁻¹, where this theory fails and no spread is given. A reaction's rate is how fast an unreacted site is converted for good, if that were its only reaction. A product can fall back until its by-product leaves, or until a further step uses it up, which is assumed to take a second. Only the time that a site spends unreacted is counted, so a rate can exceed that step's. The rate includes the wait for a molecule, so it can't exceed the collisions, and methods that all reach that limit may still differ on the barrier. Tunnelling, other conformers and a weakly bound molecule's free gliding are left out, so the spread isn't the whole error. These are single steps on an ideal face, and not rates of growth.", "celsius": [150, 250, 350, 450], "gas_pressure_Pa": 10, "log10_collisions_with_a_site_per_second": [4.5, 4.4, 4.4, 4.3], "the_whole_molecule": {"vibrations": "calculated", "entropy_of_adsorption_J_per_mol_K_at_250_C_and_1_bar": -161, "desorption": {"log10_prefactor_per_second_at_250_C": 16.6, "arrhenius_activation_energy_eV_at_250_C": {"r²SCAN+rVV10": 0.65, "rev-vdW-DF2": 0.61, "optB88-vdW": 0.83, "HSE06-D3(BJ)": 0.74, "ωB97M-V": 0.68}, "log10_rate_constant_per_second": {"r²SCAN+rVV10": [8.8, 10.3, 11.3, 12.0], "rev-vdW-DF2": [9.3, 10.7, 11.6, 12.3], "optB88-vdW": [6.7, 8.6, 9.9, 10.8], "HSE06-D3(BJ)": [7.8, 9.5, 10.7, 11.4], "ωB97M-V": [8.5, 10.0, 11.1, 11.8], "spread": [2.6, 2.1, 1.7, 1.5]}}, "log10_share_of_sites_taken_if_it_did_not_react": {"r²SCAN+rVV10": [-4.4, -5.9, -7.0, -7.7], "rev-vdW-DF2": [-4.8, -6.3, -7.3, -8.0], "optB88-vdW": [-2.2, -4.2, -5.5, -6.4], "HSE06-D3(BJ)": [-3.4, -5.1, -6.3, -7.1], "ωB97M-V": [-4.0, -5.6, -6.7, -7.5], "spread": [2.6, 2.1, 1.8, 1.6]}}, "reactions": [{"equation": "O–H* + hexyne → O–(hexyne·H)*", "vibrations": "calculated", "over_its_transition_state_from_the_bound_molecule": {"log10_prefactor_per_second_at_250_C": 11.5, "arrhenius_activation_energy_eV_at_250_C": {"r²SCAN+rVV10": 1.89, "rev-vdW-DF2": 1.78, "optB88-vdW": 1.78, "HSE06-D3(BJ)": 2.05, "ωB97M-V": 2.07}, "log10_rate_constant_per_second": {"r²SCAN+rVV10": [-11.0, -6.7, -3.8, -1.6], "rev-vdW-DF2": [-9.7, -5.6, -2.9, -0.9], "optB88-vdW": [-9.6, -5.6, -2.8, -0.9], "HSE06-D3(BJ)": [-12.8, -8.2, -5.0, -2.7], "ωB97M-V": [-13.1, -8.4, -5.2, -2.9], "spread": [3.5, 2.8, 2.4, 2.0]}}, "log10_reverse_rate_constant_per_second": {"r²SCAN+rVV10": [-19.0, -12.7, -8.4, -5.3], "rev-vdW-DF2": [-17.1, -11.2, -7.2, -4.2], "optB88-vdW": [-16.9, -11.0, -7.0, -4.1], "HSE06-D3(BJ)": [-20.9, -14.2, -9.7, -6.4], "ωB97M-V": [-20.5, -13.9, -9.5, -6.2], "spread": [4.0, 3.2, 2.7, 2.3]}, "log10_chance_that_a_colliding_molecule_reacts_before_it_leaves": {"r²SCAN+rVV10": [-19.9, -17.0, -15.1, -13.7], "rev-vdW-DF2": [-19.0, -16.3, -14.5, -13.2], "optB88-vdW": [-16.3, -14.2, -12.7, -11.6], "HSE06-D3(BJ)": [-20.7, -17.7, -15.7, -14.2], "ωB97M-V": [-21.6, -18.5, -16.3, -14.7], "spread": [5.3, 4.3, 3.6, 3.1]}, "log10_rate_per_site_per_second_if_it_were_the_only_reaction": {"r²SCAN+rVV10": [-15.4, -12.6, -10.7, -9.3], "rev-vdW-DF2": [-14.5, -11.9, -10.2, -8.8], "optB88-vdW": [-11.9, -9.8, -8.4, -7.3], "HSE06-D3(BJ)": [-16.2, -13.3, -11.3, -9.8], "ωB97M-V": [-17.1, -14.1, -11.9, -10.4], "spread": [5.2, 4.3, 3.5, 3.1]}}, {"equation": "hexyne → C₆H₁₀(CH₃)*, with what it took from the face in brackets", "vibrations": "calculated and estimated", "over_its_transition_state_from_the_bound_molecule": {"log10_prefactor_per_second_at_250_C": 11.5, "log10_rate_constant_per_second": {"r²SCAN+rVV10": [-30.0, -22.1, -16.7, -12.8], "rev-vdW-DF2": [-29.3, -21.5, -16.2, -12.4], "optB88-vdW": [-31.0, -22.9, -17.4, -13.4], "HSE06-D3(BJ)": [-31.6, -23.4, -17.8, -13.7], "ωB97M-V": [-32.2, -23.8, -18.1, -14.0], "spread": [2.9, 2.3, 1.9, 1.6]}}, "log10_rate_per_site_per_second_if_it_were_the_only_reaction": {"r²SCAN+rVV10": [-34.4, -28.0, -23.7, -20.5], "rev-vdW-DF2": [-34.1, -27.8, -23.5, -20.3], "optB88-vdW": [-33.3, -27.1, -22.9, -19.8], "HSE06-D3(BJ)": [-35.0, -28.5, -24.1, -20.8], "ωB97M-V": [-36.2, -29.5, -24.9, -21.5], "spread": [2.9, 2.4, 2.0, 1.7]}}]}, "run_times": ["placing of the adsorbate's starts, by geometry alone: 3 s on 4 vCPUs (Intel Xeon).", "relaxations with a learned potential, and not DFT, 2 runs (125 atoms): 2 to 48 s each on one shared H100.", "anneals by molecular dynamics, and relaxations with a learned potential, and not DFT, 3 runs (125 atoms): 36 to 60 s each on one shared H100.", "search for poses with the learned potential PET-MAD-S 1.6.0 and D3 (125 atoms): 1,638 s on 16 vCPUs (AMD EPYC).", "r²SCAN+rVV10 relaxation, with the learned potential PET-MAD choosing the steps, 12 runs (109 to 125 atoms): 39 to 134 s each on 16 vCPUs (AMD EPYC).", "r²SCAN+rVV10 single point, with a search for lower electronic states, 16 runs (109 to 125 atoms): 46 to 133 s each on 16 vCPUs (AMD EPYC).", "r²SCAN+rVV10 relaxation of a molecule in the DFT code, with the learned potential PET-MAD choosing the steps (16 atoms): 26 s on 8 vCPUs (AMD EPYC).", "r²SCAN+rVV10 single point of a molecule in the DFT code, with a search for lower electronic states, 2 runs (16 atoms): 29 to 35 s each on 8 vCPUs (AMD EPYC).", "search for the step's paths with the learned potential PET-MAD and D3(BJ) (125 atoms): 2,714 s on 16 vCPUs (AMD EPYC).", "first guesses at the step's saddles with the learned potential PET-MAD and D3(BJ) (125 atoms): 369 s on 16 vCPUs (Intel Xeon).", "searches for saddles and their ends with a learned potential, and not DFT, 3 runs (125 atoms): 35 to 117 s each on one shared H100.", "turning groups about their bonds, with no energies: 2 s on 4 vCPUs (AMD EPYC).", "checks of the proposed structures with the learned potential PET-MAD and D3(BJ) (125 atoms): 104 s on 8 vCPUs (Intel Xeon).", "r²SCAN+rVV10 search for saddles and their ends in the DFT code, with the learned potential PET-MAD choosing the steps, 2 runs (125 atoms): 1,318 to 1,711 s each on 16 vCPUs (AMD EPYC).", "rev-vdW-DF2 single point of a molecule in the DFT code, with a search for lower electronic states (16 atoms): 27 s on 8 vCPUs (AMD EPYC).", "optB88-vdW single point of a molecule in the DFT code, with a search for lower electronic states (16 atoms): 27 s on 8 vCPUs (AMD EPYC).", "HSE06-D3(BJ) single point of a molecule in the DFT code, with a search for lower electronic states (16 atoms): 35 s on 8 vCPUs (AMD EPYC).", "ωB97M-V single point of a molecule in the DFT code, with a search for lower electronic states (16 atoms): 96 s on 8 vCPUs (AMD EPYC).", "rev-vdW-DF2 single point, with a search for lower electronic states, 2 runs (109 to 125 atoms): 34 to 44 s each on 16 vCPUs (AMD EPYC).", "optB88-vdW single point, with a search for lower electronic states, 2 runs (109 to 125 atoms): 39 to 43 s each on 16 vCPUs (AMD EPYC).", "HSE06-D3(BJ) single point, with a search for lower electronic states, 2 runs (109 to 125 atoms): 14 to 16 s each on one H200.", "ωB97M-V single point, with a search for lower electronic states, 2 runs (109 to 125 atoms): 26 to 32 s each on one H200.", "rev-vdW-DF2 single points on 3 structures in the DFT code, with a search for lower electronic states, 2 runs (125 atoms): 109 to 113 s each on 16 vCPUs (AMD EPYC).", "optB88-vdW single points on 3 structures in the DFT code, with a search for lower electronic states, 2 runs (125 atoms): 119 to 133 s each on 16 vCPUs (AMD EPYC).", "HSE06-D3(BJ) single points on 3 structures in the DFT code, with a search for lower electronic states, 2 runs (125 atoms): 42 to 56 s each on one H200.", "ωB97M-V single points on 3 structures in the DFT code, with a search for lower electronic states, 2 runs (125 atoms): 91 to 118 s each on one H200.", "r²SCAN+rVV10 single points on 3 structures in the DFT code, with a search for lower electronic states, 2 runs (125 atoms): 420 to 578 s each on 16 vCPUs (AMD EPYC).", "r²SCAN+rVV10 force constants by finite differences in the DFT code, 7 runs (109 to 125 atoms): 140 to 621 s each on 16 vCPUs (AMD EPYC).", "r²SCAN+rVV10 force constants by finite differences in the DFT code (16 atoms): 436 s on 8 vCPUs (AMD EPYC)."]}